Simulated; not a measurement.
{"material": "amorphous TiO₂", "defect": "Ti vacancy", "method": "These results are calculated by density functional theory, in the hybrid HSE06 unless a key names another functional. The film is modelled by 6 periodic cells, with no surface, which were chosen from 8 for a low energy and a wide gap. First the learned potential PET-MAD-S 1.6 quenched them from the melt at about 50 K/ps, with springs to keep hot anions from pairing. r²SCAN then aged each by keeping whichever of over 100 local disturbances lowered it, and r²SCAN+rVV10 relaxed it to zero stress. Plain r²SCAN then relaxed its atoms once more. Each site is a random Ti atom of a cell. The film only relaxes about the defect, and isn't melted or annealed with it. The search can move the defect by a bond or more, and to another place at each charge. Our plane-wave PAW DFT code relaxed each charge at fixed volume and spin, first in r²SCAN (500 eV) from distorted starts and from the neighbouring charges' structures, and then in HSE06 (450 eV) from the best of those, at Γ. Spin–orbit coupling and zero-point motion are left out. Charged cells have Kumagai and Oba's correction, and vertical levels that of Gake et al., both in our own code, with the film's dielectric constants from perturbation theory in r²SCAN, at Γ in one to three of its cells.", "known_error": "In our tests, mostly on vacancies, H and main-group guests in oxides and nitrides, a site's thermodynamic level in HSE06 moved by 0.05 eV in VASP at the same structures (root mean square), by 0.2 in a cell four times as large, and by 0.2 with 60% more starts, which moved a mean of six sites by 0.1. Most hardly moved, and a few by 1 eV or more. Those starts moved HSE06's vertical levels by 0.4 eV, and formation energies in both HSE06 and r²SCAN by 0.2, apart from two sites in Si₃N₄. Where we compared them, HSE06's gaps of such cells lay from about 1.5 eV under measured ones (SiO₂ and AlN) to about 1 over (Nb₂O₅), so whether a level near an edge is in a real film's gap isn't settled.", "check_against_measurements": "In HSE06, eleven vertical levels in amorphous oxides were 0.9 eV from measured absorption, photoemission and detrapping energies (root mean square), which misses our bar of 0.6, though an absorption also has the attraction that these leave out. The error in a change was 1.2 eV, against 2.1 for predicting none. HSE06's thermodynamic levels in two silicate glasses failed against redox potentials in melts: under 80% of pairs were in order, and changes were worse than predicting none. A melt compensates each charge and these cells don't, and the errors follow the defect's charge, by about 1 eV for each unit.", "definitions": "A level is the Fermi level at which two relaxed charges are equal in energy, whatever barrier lies between them. A vertical level keeps the atoms of its first charge, and has no attraction between electron and hole. Each method's edges are its own highest filled and lowest empty levels of the same cell with nothing added. They can be tail states, and they and the film's own traps can lie on the miscoordinated atoms that a fast quench leaves. U is the level at which a charge gains an electron less that at which it loses one. It is given only at sites where every carrier is on or beside the defect, so its mean needn't be the difference of the mean levels. A carrier counts as spread if under about half of it lies in a sphere of 15 atoms' volume. So small a cell can't hold a shallow, hydrogen-like state. A state with no unpaired electron is spin-restricted. Each method has its own state of each charge, which is the lowest that it found, except that one with a spread carrier has to be 0.7 eV lower to count, and one with a carrier trapped elsewhere 0.5 eV. Charges that weren't tried can be lower, as the film itself can trap further carriers. A bond is any contact within 0.45 Å of the covalent radii's sum that no third atom bridges at over 80°. Formation energies have the Fermi level at the method's own valence edge, and exchange atoms with ω-Ti. They leave out what the glass itself gained, where undoing the defect shows a gain. An atom's spin or share is that in its Voronoi cell.", "charges_tried": ["−2", "−3", "−4"], "site": "2 of 6", "place_angstrom": [4.51, 3.84, 3.96], "bonds_of_the_Ti_that_was_there_in_r2scan": "O at 1.76, O at 1.90, O at 1.91, O at 1.98, O at 1.98 Å", "the_host_cells_atoms_by_number_of_bonds_in_r2scan": {"O": {"2": 16, "3": 46, "4": 10}, "Ti": {"5": 8, "6": 26, "7": 2}}, "structure_before_relaxing_made_from_the_r2scan_host": {"lattice_angstrom": [[10.793, -0.065, -0.27], [-0.067, 10.968, -0.284], [-0.276, -0.288, 10.715]], "positions_angstrom": {"O1": [7.68, 6.9, 1.8], "O2": [7.91, 8.21, 5.47], "O3": [10.62, 1.47, -0.19], "O4": [2.48, 8.18, 9.56], "O5": [7.06, 0.1, 5.81], "O6": [9.34, 9.24, 10.44], "O7": [0.48, 2.34, 2.52], "O8": [8.64, 2.74, 4.87], "O9": [9.69, 10.28, 5.7], "O10": [10.11, 0.92, 4.14], "O11": [2.57, 9.88, 7.36], "O12": [8.84, 8.46, 7.78], "O13": [8.07, 4.98, 10.7], "O14": [4.33, 8.24, 6.93], "O15": [4.32, 9.82, 9.29], "O16": [4.97, 2.05, 4.67], "O17": [9.86, 8.01, 3.84], "O18": [8.25, 10.81, 8.24], "O19": [2.88, 0.3, 4.16], "O20": [3.62, 3.24, 7.32], "O21": [2.43, 6.11, 8.13], "O22": [8.29, 9.58, 2.93], "O23": [10.29, 6.23, 5.7], "O24": [3.7, 8.66, 4.06], "O25": [3.19, 6.56, 1.28], "O26": [7.42, 1.4, 3.32], "O27": [0.3, 3.58, 5.52], "O28": [8.16, 3.48, 1.76], "O29": [2.38, 2.29, 10.95], "O30": [8.43, 4.74, 6.47], "O31": [6.6, 2.62, 6.76], "O32": [1.12, 6.57, 0.01], "O33": [5.7, 4.17, 8.3], "O34": [7.05, 7.51, 9.61], "O35": [1.03, 5.68, 3.93], "O36": [1.36, 1.11, 6.26], "O37": [6.39, 9.19, 7.71], "O38": [5.96, 7.65, 3.84], "O39": [5.81, 10.2, 2.46], "O40": [5.01, 2.38, 9.98], "O41": [9.69, 2.17, 7.36], "O42": [9.18, 0.67, 1.75], "O43": [7.97, 2.4, 9.58], "O44": [7.0, 10.34, -0.1], "O45": [4.77, 6.48, 9.31], "O46": [5.75, 0.61, 8.55], "O47": [2.72, 3.16, 4.46], "O48": [0.59, 8.34, 7.14], "O49": [8.39, 5.83, 3.86], "O50": [1.73, 4.38, 1.92], "O51": [5.93, 4.85, 0.42], "O52": [4.22, 0.58, 0.74], "O53": [0.42, 10.17, 2.49], "O54": [2.4, 7.18, 5.72], "O55": [1.58, -0.3, 0.36], "O56": [0.13, 0.1, 8.54], "O57": [4.55, 3.57, 2.22], "O58": [5.46, 7.79, 1.02], "O59": [10.3, 5.99, 1.4], "O60": [1.02, 9.45, 4.84], "O61": [9.71, 6.04, 8.53], "O62": [3.93, 5.65, 4.1], "O63": [3.25, 9.34, 1.69], "O64": [4.84, 5.87, 6.65], "O65": [3.21, 4.57, 9.9], "O66": [4.19, 0.79, 6.79], "O67": [9.92, 4.03, 3.16], "O68": [1.45, 7.81, 3.03], "O69": [10.62, 3.69, 10.07], "O70": [6.11, 4.32, 4.86], "O71": [7.11, 6.44, 7.26], "O72": [6.73, 1.64, 0.95], "Ti73": [6.8, 1.71, 5.08], "Ti74": [9.37, 1.26, 8.88], "Ti75": [3.12, 1.49, 5.43], "Ti76": [2.88, 6.72, -0.52], "Ti77": [1.0, 2.9, 0.78], "Ti78": [0.69, 7.38, 4.84], "Ti79": [9.46, 4.66, 4.98], "Ti80": [4.55, 10.14, 7.52], "Ti81": [5.34, 11.38, 10.14], "Ti82": [0.75, 10.3, 6.89], "Ti83": [3.88, 4.9, 8.06], "Ti84": [4.17, 7.09, 5.09], "Ti85": [10.0, 9.93, 3.7], "Ti86": [7.85, 7.73, 3.62], "Ti87": [5.73, 7.37, 8.01], "Ti88": [4.15, 3.65, 0.41], "Ti89": [9.19, 2.19, 3.0], "Ti90": [1.5, 6.31, 1.97], "Ti91": [8.02, 9.75, 6.44], "Ti92": [6.54, 4.63, 6.6], "Ti93": [3.15, 10.07, -0.01], "Ti94": [9.02, 6.75, 7.08], "Ti95": [10.62, 10.78, 0.53], "Ti96": [1.13, 3.84, 3.64], "Ti97": [7.22, 3.37, 0.14], "Ti98": [9.9, 5.3, 10.18], "Ti99": [4.94, 8.68, 2.54], "Ti100": [7.38, 0.04, 2.01], "Ti101": [5.18, 2.3, 7.91], "Ti102": [2.29, 7.95, 7.55], "Ti103": [6.54, 6.63, 0.21], "Ti104": [10.45, 1.89, 5.76], "Ti105": [2.18, 9.62, 3.31], "Ti106": [7.88, 9.18, 9.34], "Ti107": [8.73, 5.3, 2.02]}}, "gap_in_hse06_ev": 4.27, "gap_in_r2scan_ev": 3.01, "levels": [{"charges": "−2/−3", "above_valence_edge_in_hse06_ev": 2.55, "below_conduction_edge_in_hse06_ev": 1.72, "above_valence_edge_in_r2scan_ev": 1.66}, {"charges": "−3/−4", "above_valence_edge_in_hse06_ev": 1.85, "below_conduction_edge_in_hse06_ev": 2.42, "above_valence_edge_in_r2scan_ev": 1.15}, {"charges": "−2/−4", "above_valence_edge_in_hse06_ev": 2.2, "below_conduction_edge_in_hse06_ev": 2.07, "above_valence_edge_in_r2scan_ev": 1.4}], "vertical_levels": [{"from_charge": "−3", "to_charge": "−4", "above_valence_edge_in_hse06_ev": 3.58, "below_conduction_edge_in_hse06_ev": 0.69}], "u_by_charge_in_hse06_ev": {"−3": -0.7}, "states_in_hse06": [{"charge": "−2", "unpaired_electrons": 0, "carriers": "on or beside the defect", "lowest_of_the_charges_tried_at_fermi_levels": "below 2.20 eV", "formation_energy_in_r2scan_ev": 14.99, "correction_included_in_hse06_ev": 0.65, "new_bonds_between_anions": ["O57–O72 at 1.41 Å"], "other_minima": [{"uncorrected_energy_over_this_in_hse06_ev": 0.07, "unpaired_electrons": 0}], "unpaired_electrons_tried_in_either_method": [0, 2], "starts": {"HSE06": 2, "r²SCAN": 25}, "largest_force_ev_per_angstrom": 0.024, "relaxed_positions_of_atoms_that_moved_over_0.15_angstrom": {"O2": [7.71, 8.4, 5.39], "O3": [10.86, 1.52, -0.14], "O4": [2.48, 8.03, 9.44], "O13": [8.2, 4.99, 10.85], "O16": [4.94, 1.69, 4.63], "O19": [2.73, 0.27, 4.02], "O20": [3.44, 3.0, 6.94], "O21": [2.37, 6.04, 7.93], "O23": [10.06, 6.37, 5.97], "O24": [3.75, 8.81, 4.06], "O25": [3.57, 5.72, 0.8], "O27": [0.25, 3.53, 5.73], "O29": [2.57, 2.62, 11.43], "O32": [1.39, 6.61, 0.19], "O33": [5.36, 4.15, 8.01], "O34": [6.99, 7.64, 9.7], "O35": [0.73, 5.63, 4.53], "O40": [4.73, 2.28, 9.71], "O43": [8.06, 2.35, 9.75], "O44": [7.01, 10.6, -0.1], "O45": [4.66, 6.55, 9.22], "O47": [2.53, 3.04, 4.45], "O48": [0.67, 8.31, 6.96], "O50": [1.59, 4.58, 2.21], "O51": [6.02, 4.98, 0.12], "O52": [4.08, 0.45, 0.67], "O55": [1.55, -0.52, 0.33], "O57": [5.77, 2.96, 1.38], "O59": [10.34, 6.1, 1.55], "O61": [9.66, 6.04, 8.78], "O62": [3.54, 6.19, 3.36], "O63": [3.21, 9.07, 1.62], "O64": [4.63, 5.56, 6.04], "O65": [3.15, 4.32, 9.36], "O68": [1.47, 7.66, 3.09], "O69": [10.75, 3.79, 10.28], "O70": [6.42, 3.9, 4.79], "O71": [6.86, 6.38, 7.25], "O72": [6.47, 1.81, 0.95], "Ti73": [6.64, 1.97, 4.95], "Ti75": [3.18, 1.5, 5.24], "Ti76": [3.06, 6.49, -0.87], "Ti77": [1.09, 2.99, 0.99], "Ti78": [0.61, 7.4, 5.07], "Ti79": [9.56, 4.73, 5.1], "Ti81": [5.16, 11.37, 10.06], "Ti83": [3.7, 4.69, 7.47], "Ti84": [4.14, 6.96, 4.76], "Ti87": [5.74, 7.48, 8.14], "Ti88": [4.23, 3.96, 0.15], "Ti90": [2.06, 6.32, 2.01], "Ti91": [7.93, 9.95, 6.41], "Ti92": [6.49, 4.49, 6.43], "Ti93": [3.12, 9.86, -0.07], "Ti94": [8.83, 6.62, 7.33], "Ti96": [1.09, 3.9, 3.9], "Ti97": [7.34, 3.54, 0.26], "Ti98": [10.13, 5.43, 10.41], "Ti100": [7.5, -0.04, 2.1], "Ti101": [5.01, 2.15, 7.8], "Ti103": [6.65, 6.73, 0.32], "Ti107": [8.84, 5.36, 2.12]}}, {"charge": "−3", "unpaired_electrons": 1, "carriers": "on or beside the defect", "formation_energy_in_r2scan_ev": 16.65, "correction_included_in_hse06_ev": 1.01, "atoms_with_most_spin": [{"atom": "O57", "spin": 0.8, "from_where_the_vacancy_was_made_angstrom": 2.5, "bonds": "Ti at 1.90, Ti at 2.15 Å"}, {"atom": "O51", "spin": 0.21, "from_where_the_vacancy_was_made_angstrom": 4.3, "bonds": "Ti at 1.87, Ti at 1.97, Ti at 2.23 Å"}], "other_minima": [{"uncorrected_energy_over_this_in_hse06_ev": 0.63, "unpaired_electrons": 1}, {"uncorrected_energy_over_this_in_hse06_ev": 1.21, "unpaired_electrons": 1, "carriers": "some trapped elsewhere in the film"}], "unpaired_electrons_tried_in_either_method": [1], "starts": {"HSE06": 4, "r²SCAN": 17}, "largest_force_ev_per_angstrom": 0.016, "relaxed_positions_of_atoms_that_moved_over_0.15_angstrom": {"O2": [7.69, 8.42, 5.36], "O3": [10.77, 1.51, -0.19], "O4": [2.48, 8.06, 9.45], "O5": [7.17, 0.23, 5.83], "O13": [8.33, 5.24, 10.84], "O16": [4.97, 1.7, 4.64], "O20": [3.5, 3.06, 7.0], "O21": [2.34, 6.07, 7.94], "O23": [10.18, 6.25, 5.85], "O24": [3.78, 8.8, 4.03], "O25": [3.51, 5.75, 0.83], "O27": [0.25, 3.61, 5.68], "O29": [2.5, 2.51, 11.23], "O32": [1.38, 6.66, 0.23], "O33": [5.41, 4.19, 8.05], "O35": [1.01, 5.68, 4.21], "O38": [5.89, 7.54, 3.76], "O39": [5.89, 10.11, 2.37], "O43": [7.97, 2.35, 9.77], "O45": [4.64, 6.54, 9.11], "O47": [2.53, 3.03, 4.47], "O48": [0.67, 8.3, 6.94], "O50": [1.68, 4.42, 2.12], "O51": [6.12, 4.96, 0.11], "O52": [4.11, 0.47, 0.69], "O54": [2.48, 7.26, 5.61], "O55": [1.57, -0.45, 0.32], "O57": [5.42, 3.66, 1.64], "O59": [10.5, 6.02, 1.6], "O61": [9.78, 6.06, 8.68], "O62": [3.51, 6.22, 3.34], "O63": [3.25, 9.12, 1.6], "O64": [4.67, 5.6, 6.08], "O65": [3.18, 4.38, 9.37], "O69": [10.73, 3.8, 10.24], "O70": [6.45, 3.91, 4.82], "O71": [6.93, 6.41, 7.18], "Ti73": [6.67, 1.96, 4.97], "Ti75": [3.22, 1.54, 5.29], "Ti76": [3.05, 6.53, -0.85], "Ti83": [3.73, 4.75, 7.54], "Ti84": [4.17, 6.97, 4.73], "Ti88": [4.12, 4.0, 0.29], "Ti90": [1.89, 6.26, 2.11], "Ti91": [7.95, 9.94, 6.4], "Ti92": [6.47, 4.53, 6.44], "Ti93": [3.14, 9.9, -0.07], "Ti94": [8.94, 6.63, 7.25], "Ti96": [1.12, 3.88, 3.82], "Ti97": [7.08, 3.24, 0.33], "Ti98": [10.15, 5.47, 10.37], "Ti101": [5.06, 2.21, 7.88], "Ti103": [6.78, 6.7, 0.3], "Ti107": [8.89, 5.36, 2.06]}}, {"charge": "−4", "unpaired_electrons": 0, "lowest_of_the_charges_tried_at_fermi_levels": "above 2.20 eV", "formation_energy_in_r2scan_ev": 17.8, "correction_included_in_hse06_ev": 1.48, "unpaired_electrons_tried_in_either_method": [0, 2], "starts": {"HSE06": 2, "r²SCAN": 11}, "largest_force_ev_per_angstrom": 0.019, "relaxed_positions_of_atoms_that_moved_over_0.15_angstrom": {"O2": [7.68, 8.45, 5.36], "O4": [2.47, 8.07, 9.45], "O5": [7.16, 0.24, 5.84], "O13": [8.36, 5.34, 10.84], "O16": [4.95, 1.71, 4.66], "O20": [3.48, 3.07, 7.04], "O21": [2.33, 6.09, 7.94], "O23": [10.18, 6.24, 5.84], "O24": [3.77, 8.8, 4.02], "O25": [3.5, 5.8, 0.88], "O27": [0.23, 3.61, 5.69], "O29": [2.39, 2.44, 11.12], "O32": [1.38, 6.67, 0.23], "O33": [5.42, 4.19, 8.07], "O35": [1.01, 5.66, 4.19], "O38": [5.88, 7.54, 3.77], "O43": [7.87, 2.41, 9.79], "O45": [4.62, 6.57, 9.08], "O47": [2.51, 3.02, 4.49], "O48": [0.67, 8.29, 6.94], "O50": [1.72, 4.38, 2.1], "O51": [6.18, 5.02, 0.04], "O52": [4.1, 0.46, 0.7], "O54": [2.48, 7.26, 5.61], "O57": [5.23, 3.48, 1.62], "O59": [10.52, 6.0, 1.61], "O61": [9.8, 6.09, 8.67], "O62": [3.51, 6.19, 3.38], "O63": [3.24, 9.11, 1.59], "O64": [4.68, 5.63, 6.11], "O65": [3.18, 4.43, 9.4], "O69": [10.68, 3.81, 10.21], "O70": [6.43, 3.92, 4.82], "O71": [6.94, 6.42, 7.16], "O72": [6.64, 1.51, 1.01], "Ti73": [6.64, 1.98, 4.97], "Ti74": [9.21, 1.42, 9.04], "Ti76": [3.08, 6.52, -0.81], "Ti83": [3.71, 4.77, 7.61], "Ti84": [4.18, 6.97, 4.75], "Ti88": [4.11, 3.94, 0.43], "Ti90": [1.91, 6.24, 2.12], "Ti91": [7.95, 9.95, 6.4], "Ti92": [6.46, 4.54, 6.46], "Ti93": [3.12, 9.9, -0.08], "Ti94": [8.95, 6.64, 7.24], "Ti96": [1.11, 3.86, 3.8], "Ti97": [6.93, 3.3, 0.42], "Ti98": [10.17, 5.5, 10.37], "Ti101": [5.04, 2.23, 7.9], "Ti103": [6.81, 6.7, 0.28], "Ti107": [8.89, 5.39, 2.06]}}]}